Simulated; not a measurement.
{"formula": "AgV2O6", "space_group": "C2/c", "property": "magnetic ordering temperature, exchange couplings and magnons", "method": {"name": "r²SCAN linear response, with a classical Monte Carlo", "program": "The DFT code and UppASD 6.0.2", "known_error": "Our tests had too few crystals with such spins to give its error."}, "notes": ["The spins are turned slightly, with all the electrons free to relax, and the energy is mapped on E = −Σ J e·e over pairs of unit vectors, so a positive J favours parallel spins.", "The magnons are from linear spin-wave theory without anisotropy.", "The response is on a k-mesh of 126 points, with 192 empty bands and a smearing of 0.05 eV.", "The Curie–Weiss temperature is much rougher than an ordering temperature, and can have the wrong sign where couplings compete.", "A coupling's neighbours are the number of such pairs that an atom of its first site has, on average.", "With the same couplings, quantum spins S would have mean-field and Curie–Weiss temperatures (S + 1)/S times as large as these classical ones.", "The remaining notes are on the crystal's structure and ground state.", "r²SCAN can choose the wrong magnetic order, or give one to a crystal that really has none."], "caution": "The crystal's structure or ground state is in some doubt; see the notes after the results.", "values": {"neel_temperature_K": 69, "mean_field_temperature_K": 108, "curie_weiss_temperature_K": -92, "model_keeps_the_order": true, "magnon_bandwidth_meV": 71, "fastest_magnon_speed_km_per_s": 31, "slowest_magnon_speed_km_per_s": 24, "mean_spins_with_what_they_induce_μB": {"Ag": 0.81}, "chief_couplings": [{"pair": "Ag–Ag", "distance_Å": 3.49, "neighbours": 2, "spins": "opposed", "J_meV": -8.6}, {"pair": "Ag–Ag", "distance_Å": 5.73, "neighbours": 2, "spins": "opposed", "J_meV": -4.1}, {"pair": "Ag–Ag", "distance_Å": 5.8, "neighbours": 2, "spins": "parallel", "J_meV": 0.6}]}, "structure": {"cell": {"a": 10.997, "b": 9.182, "c": 5.803, "beta": 113.76}, "sites": [["Ag", "4e", 0, 0.1055, 0.25], ["V", "8f", 0.212, 0.4111, 0.2328], ["O", "8f", 0.1191, 0.0839, 0.6338], ["O", "8f", 0.1525, 0.4936, 0.9319], ["O", "8f", 0.1607, 0.2426, 0.2067]], "relaxed_in": "r²SCAN", "starting_structure": "a calculated one from the Alexandria database"}, "ground_state": {"method": "r²SCAN", "program": "dft", "energy_above_hull_meV_per_atom": 59, "magnetic_order": "antiferromagnetic"}, "notes_on_the_results": {"notes": ["In this calculation it is an insulator, with a gap of 0.49 eV. That is judged on a k-mesh, between whose points so narrow a gap may close. Divalent silver is like divalent copper, for which KCuF₃ came out over four times too warm, and it has hardly been tested here.", "All of one atom's couplings add up to: Ag +27.9 meV. In such a sum each counts as positive where it favours this order. The model fades them out between 7 and 14 Å, and each sum is of the faded ones, though the chief couplings are given whole. In the model, parallel spins lie 26 meV per spin above this order, with the structure held.", "In the model this order is stable against every small turn, so no spiral, canting or other order lies lower.", "The remaining notes are on the crystal's structure and ground state.", "Another structure of this formula, one built by analogy with a form of CuV₂O₆, in space group P-1, lies 42 meV per atom below the crystal.", "Without a U, the gap in r²SCAN of a compound with moments on an open d shell can be several times too narrow."]}, "run_times": {"this_property": ["r²SCAN single point (18 atoms, 60 k-points, spin-polarised, light settings): 12 s on 16 vCPUs (AMD EPYC).", "r²SCAN single point with exchange couplings (18 atoms, 126 k-points, spin-polarised): 9.5 min on 16 vCPUs (AMD EPYC).", "UppASD, classical Heisenberg Monte Carlo temperature scan with the model's ground state and spin waves (2 spins and 78 couplings per cell, supercells of some thousands of spins): 30 s on 16 vCPUs (AMD EPYC).", "Together these used 2.7 vCPU-hours."]}}